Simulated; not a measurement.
{"material": "amorphous Hf₆₇Zr₂₀Si₁₃ oxide", "family": "amorphous high-κ oxides", "design": {"base": "Hf", "second": "Zr", "second_percent": 20, "third": "Si", "third_percent": 13, "fourth": null, "fourth_percent": 0, "nitrogen": 0}, "nominal_atomic_percent": {"Hf": 22.33, "O": 66.67, "Si": 4.33, "Zr": 6.67}, "method": "One cell of this glass, which learned potentials quenched from the melt and DFT then relaxed. One cell's values scatter about the glass's. Springs kept the hot anions from pairing. So fast a quench leaves more disorder than a real glass has, and the composition may really crystallise or unmix. VASP then calculated the cells in r²SCAN+rVV10 at one k-point, without spin. A cell counts as relaxed if no force is over 0.15 eV/Å. A learned potential proposes how the ions follow a strain or a field, and directions in which it slides are pinned. That can leave one cell's modulus a fifth too high. The moduli are Voigt's averages, an upper bound. Neighbours are counted within 1.32 times the cation's usual distance to its three nearest anions, and their means are over the cations. The mean bond length averages each kind of bond's median. The formation energy is from the elements' crystals and molecules, whose runs had their own cutoff and k-meshes, with no correction. The electrons' responses are plain r²SCAN's. The spectrum is of independent electrons on a finer mesh, with the empty bands raised by HSE06's shift. Tauc's line is fitted where α is 30,000 to 200,000 per cm, and no gap is given where it ends well below the cells' lowest transitions. The index is at 633 nm, from ε∞ in a finite field, with that spectrum's dispersion.", "check_against_measurements": {"summary": "Against measurements on dense films and bulk glasses of oxides and oxynitrides, this method's mean error, and its root-mean-square error in a change, were: density 1% low and 5% (45 cases); Young's modulus 18% low and 21% (29 cases); index 1% high and 3% (34 cases); dielectric constant κ 3% low and 37% (76 cases); Tauc gap 13% low and 23% (31 cases, and 1 with no value). Over amorphous materials of all sorts, they were 1% high and 2% for 50 bond lengths, and 1% high and 13% for 53 coordination numbers. No formation energy or thermal conductivity was compared.", "properties": {"density": {"bar": "met", "least_change_taken_as_resolved": "12%"}, "Young's modulus": {"bar": "missed, with an error in a change of 21% (23% among films), against a bar of 11% and 64% for predicting no change", "least_change_taken_as_resolved": "26%"}, "refractive index": {"bar": "missed, with an error in a change of 4.1% among films, against a bar of 3.5% and 19% for predicting no change", "least_change_taken_as_resolved": "7%"}, "dielectric constant κ": {"bar": "missed, with an error in a change of 37% (45% among films), against a bar of 15% and 90% for predicting no change", "least_change_taken_as_resolved": "57%"}, "Tauc gap": {"bar": "missed, with an error in a change of 23%, against a bar of 9% and 39% for predicting no change", "least_change_taken_as_resolved": "26%"}, "mean bond length": {"bar": "missed, with an error in a change of 2.7% among films, against a bar of 2% and 22% for predicting no change", "least_change_taken_as_resolved": "4%"}, "mean coordination number": {"bar": "missed, with an error in a change of 13% (15% among films), against a bar of 10% and 69% for predicting no change", "least_change_taken_as_resolved": "17%"}}}, "atoms_in_the_cell": {"Hf": 22, "O": 66, "Si": 4, "Zr": 7}, "density_g_per_cm3": 7.932, "youngs_modulus_gpa": 150.345, "mean_coordination": 6.303, "mean_bond_length_angstrom": 2.094, "formation_energy_ev_per_atom": -3.607, "static_dielectric_constant": 18.688, "refractive_index": 2.071, "tauc_gap_ev": 5.301, "bulk_modulus_gpa": 145.276, "shear_modulus_gpa": 56.626, "electronic_dielectric_constant": 4.167, "hse06_gap_between_levels_at_gamma_ev": 5.184, "failures": [], "structure_from_the_learned_potential": {"cubic_cell_side_angstrom": 10.692, "positions_angstrom": {"Hf": [[6.24, 7.598, 1.506], [3.439, 3.277, 3.98], [9.017, 0.978, 8.639], [6.344, 5.002, 4.969], [8.847, 10.618, 5.623], [5.749, 4.149, 1.674], [4.844, 6.59, 9.335], [5.56, 1.594, 6.635], [8.552, 10.337, 1.11], [3.637, 6.799, 4.154], [0.373, 8.919, 8.523], [5.929, 9.585, 9.849], [0.984, 9.178, 5.193], [1.714, 1.473, 7.819], [5.344, 9.715, 4.592], [9.168, 7.278, 10.333], [5.423, 0.966, 1.483], [3.525, 4.858, 6.889], [8.483, 6.127, 7.399], [0.799, 0.71, 0.462], [8.208, 7.711, 4.011], [4.227, 2.423, 9.64]], "O": [[9.636, 10.073, 7.373], [9.538, 6.111, 3.594], [4.706, 2.466, 2.645], [9.8, 9.333, 10.604], [7.23, 7.965, 10.363], [2.122, 4.192, 2.777], [1.781, 3.712, 7.172], [5.973, 2.192, 8.476], [5.761, 5.802, 0.496], [3.701, 1.867, 7.638], [1.896, 9.952, 3.64], [2.177, 9.878, 1.064], [10.5, 2.247, 7.272], [7.802, 4.039, 1.383], [2.032, 10.429, 6.829], [3.05, 6.047, 10.363], [2.137, 1.938, 4.404], [7.631, 0.007, 9.79], [3.427, 6.645, 7.774], [4.758, 3.41, 5.677], [7.621, 6.518, 5.572], [8.542, 5.312, 9.378], [0.503, 4.056, 10.231], [6.918, 3.467, 3.71], [8.763, 1.647, 4.364], [5.718, 7.922, 3.514], [3.28, 7.993, 2.378], [4.683, 8.114, 0.15], [7.176, 4.166, 6.679], [7.645, 0.968, 6.949], [8.437, 2.896, 8.994], [4.737, 5.126, 3.285], [0.429, 0.308, 9.054], [0.507, 7.398, 9.987], [6.145, 1.095, 4.596], [5.129, 8.513, 8.362], [7.328, 1.192, 2.257], [7.276, 5.94, 2.873], [5.938, 2.599, 0.306], [1.262, 8.094, 6.92], [6.512, 6.119, 8.265], [6.347, 9.804, 1.229], [4.304, 10.413, 2.846], [9.305, 7.666, 8.278], [4.667, 0.448, 10.346], [1.341, 6.26, 1.672], [4.893, 10.41, 6.453], [7.325, 9.433, 4.874], [3.804, 3.709, 0.522], [9.732, 8.658, 4.912], [4.843, 6.051, 5.714], [9.319, 5.907, 1.03], [2.255, 1.805, 9.79], [2.623, 5.089, 5.012], [4.611, 4.389, 8.665], [10.156, 0.283, 2.162], [9.992, 3.933, 2.485], [3.745, 8.51, 5.257], [1.554, 7.237, 4.292], [0.041, 0.344, 5.007], [0.189, 3.665, 4.938], [2.384, 8.918, 9.194], [8.223, 8.435, 2.1], [1.269, 2.101, 1.705], [10.053, 5.005, 6.969], [9.592, 1.531, 0.012]], "Si": [[0.211, 3.698, 6.576], [2.91, 9.588, 2.5], [7.313, 1.902, 3.738], [8.766, 5.119, 2.37]], "Zr": [[0.787, 5.446, 3.682], [3.335, 8.812, 7.371], [0.274, 1.877, 3.556], [2.234, 7.694, 0.365], [6.796, 4.055, 8.633], [9.344, 3.711, 10.655], [1.988, 4.505, 0.744]]}}, "structure_relaxed_by_dft": {"cubic_cell_side_angstrom": 10.627, "positions_angstrom": {"Hf": [[6.198, 7.554, 1.494], [3.433, 3.259, 3.97], [8.963, 0.974, 8.582], [6.291, 4.979, 4.96], [8.809, 10.546, 5.588], [5.711, 4.136, 1.667], [4.8, 6.542, 9.283], [5.549, 1.602, 6.596], [8.507, 10.287, 1.094], [3.604, 6.761, 4.128], [0.362, 8.861, 8.475], [5.886, 9.531, 9.776], [1.001, 9.105, 5.152], [1.7, 1.474, 7.736], [5.307, 9.674, 4.573], [9.109, 7.231, 10.277], [5.398, 0.97, 1.463], [3.487, 4.813, 6.863], [8.41, 6.098, 7.355], [0.81, 0.697, 0.425], [8.142, 7.669, 3.983], [4.197, 2.403, 9.575]], "O": [[9.563, 9.989, 7.337], [9.448, 6.032, 3.609], [4.704, 2.454, 2.642], [9.758, 9.304, 10.506], [7.18, 7.929, 10.291], [2.108, 4.135, 2.781], [1.743, 3.674, 7.122], [5.947, 2.16, 8.44], [5.731, 5.766, 0.468], [3.679, 1.89, 7.567], [1.847, 9.934, 3.576], [2.182, 9.826, 1.025], [10.397, 2.216, 7.213], [7.75, 3.999, 1.374], [2.023, 10.352, 6.786], [3.022, 5.981, 10.311], [2.163, 1.905, 4.428], [7.572, 0.022, 9.74], [3.378, 6.595, 7.733], [4.743, 3.417, 5.651], [7.549, 6.496, 5.548], [8.491, 5.291, 9.335], [0.507, 4.031, 10.121], [6.91, 3.47, 3.694], [8.734, 1.632, 4.334], [5.681, 7.88, 3.504], [3.257, 7.955, 2.369], [4.637, 8.072, 0.151], [7.129, 4.13, 6.659], [7.604, 0.971, 6.898], [8.405, 2.889, 8.933], [4.702, 5.097, 3.277], [0.431, 0.313, 8.977], [0.5, 7.334, 9.937], [6.108, 1.1, 4.555], [5.109, 8.444, 8.299], [7.306, 1.201, 2.225], [7.206, 5.911, 2.834], [5.927, 2.594, 0.283], [1.25, 8.021, 6.878], [6.461, 6.081, 8.217], [6.308, 9.749, 1.224], [4.28, 10.368, 2.833], [9.237, 7.628, 8.228], [4.613, 0.444, 10.285], [1.328, 6.197, 1.683], [4.874, 10.352, 6.437], [7.279, 9.383, 4.84], [3.792, 3.665, 0.538], [9.676, 8.606, 4.868], [4.795, 6.044, 5.696], [9.268, 5.867, 1.039], [2.224, 1.811, 9.711], [2.587, 5.063, 4.995], [4.575, 4.359, 8.628], [10.119, 0.276, 2.147], [9.953, 3.892, 2.432], [3.678, 8.493, 5.203], [1.529, 7.2, 4.258], [0.065, 0.339, 5.002], [0.175, 3.618, 4.894], [2.374, 8.861, 9.147], [8.187, 8.37, 2.064], [1.31, 2.087, 1.672], [9.984, 4.988, 6.913], [9.53, 1.512, 0.017]], "Si": [[0.176, 3.668, 6.527], [2.891, 9.551, 2.472], [7.289, 1.903, 3.706], [8.703, 5.07, 2.365]], "Zr": [[0.772, 5.4, 3.664], [3.318, 8.745, 7.326], [0.308, 1.825, 3.536], [2.218, 7.63, 0.372], [6.757, 4.031, 8.631], [9.304, 3.681, 10.604], [1.962, 4.424, 0.757]]}}, "run_times": ["melt and quench on the learned potential PET-MAD-S 1.6 (with VASP's single points, to correct its pressure), 6 runs (99 to 102 atoms): 6,994 to 7,560 s each on 4 vCPUs (AMD EPYC).", "r²SCAN+rVV10 relaxation in VASP, 6 runs (99 to 102 atoms): 458 to 1,005 s each on 16 vCPUs (AMD EPYC).", "r²SCAN response to a field in VASP, 4 runs (99 to 102 atoms): 974 to 2,151 s each on 16 vCPUs (AMD EPYC, Intel Xeon).", "r²SCAN+rVV10 force constants in VASP, 4 runs (99 to 102 atoms): 463 to 751 s each on 16 vCPUs (AMD EPYC, Intel Xeon).", "r²SCAN+rVV10 elastic constants in VASP, 6 runs (99 to 102 atoms): 769 to 1,354 s each on 16 vCPUs (AMD EPYC, Intel Xeon).", "HSE06 levels in VASP, 4 runs (99 to 102 atoms): 252 to 366 s each on 16 vCPUs (AMD EPYC).", "r²SCAN optical spectrum in VASP, 4 runs (99 to 102 atoms): 563 to 943 s each on 16 vCPUs (AMD EPYC)."]}